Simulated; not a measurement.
{"formula": "SrPd3As2", "space_group": "C2/m", "property": "plasma frequency and Fermi velocity", "method": {"name": "r²SCAN", "program": "The DFT code and BoltzTraP2 26.3.1", "known_error": "In our tests on 28 metals, its plasma frequencies missed the measured ones by 13% in the median and were mostly too high, most of all in the magnets Fe and FeSn, at 1.7 and 2.6 times the measured."}, "notes": ["BoltzTraP2 interpolated the bands from 5930 irreducible k-points. The sums over the Fermi surface are at 300 K, without spin–orbit coupling. The plasma frequency is Drude's, unscreened. All electrons are taken to have one mean free path λ, which isn't calculated. Correlations that make electrons heavier are left out."], "caution": "The crystal's structure or ground state is in some doubt; see the notes after the results.", "values": {"plasma_frequency_eV": 3.06, "rms_fermi_velocity_1e5_m_per_s": 3.78, "resistivity_times_mean_free_path_1e-16_ohm_m2": 21.5, "lowest_plasma_frequency_eV": 2.52, "highest_plasma_frequency_eV": 3.7, "resistivity_times_mean_free_path_along_best_axis_1e-16_ohm_m2": 16.1, "resistivity_times_mean_free_path_along_worst_axis_1e-16_ohm_m2": 29.2}, "structure": {"cell": {"a": 15.774, "b": 4.171, "c": 7.666, "beta": 114.57}, "sites": [["Sr", "4i", 0.1529, 0, 0.0693], ["Pd", "4i", 0.0483, 0, 0.3713], ["Pd", "4i", 0.3147, 0, 0.5682], ["Pd", "4i", 0.4052, 0, 0.322], ["As", "4i", 0.188, 0, 0.6836], ["As", "4i", 0.4807, 0, 0.8224]], "relaxed_in": "r²SCAN", "starting_structure": "a calculated one from the Alexandria database"}, "ground_state": {"method": "r²SCAN", "program": "dft", "energy_above_hull_meV_per_atom": 46, "magnetic_order": "none"}, "notes_on_the_results": {"notes": ["The plasma frequency is 3.70 eV along b, 2.84 at 4° from the normal to the ab plane and 2.52 at 4° from a, with a root mean square of 3.06. On their own k-mesh, these sums have 0.48 states per eV and atom at the Fermi level.", "The resistivity times λ is 16.1 × 10⁻¹⁶ Ω m² along b, 23.4 at 8° from the normal to the ab plane and 29.2 at 8° from a, with a harmonic mean of 21.5.", "The remaining notes are on the crystal's structure and ground state.", "The crystal lies 46 meV per atom above another structure of this formula, one from Alexandria in space group C2/m too but with its atoms arranged differently."]}, "run_times": {"this_property": ["r²SCAN single point with band energies, 15 runs (12 atoms, 200 k-points): from 19 s (bands at 320 k-points) to 71 s (bands at 1,008 k-points) on 16 vCPUs, summing to 11 min.", "BoltzTraP2, band interpolation and Boltzmann transport, 4 runs (12 atoms, 7 bands): from 4 s (112 irreducible k-points) to 20 s (2,017 irreducible k-points) on 4 vCPUs (AMD EPYC), summing to 33 s.", "BoltzTraP2, band interpolation and Boltzmann transport (12 atoms, 7 bands, 5,930 irreducible k-points): 77 s on 32 vCPUs (Intel Xeon).", "Together these used 3.8 vCPU-hours."]}}